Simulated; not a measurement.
{"formula": "Sr2ZnMoO6", "space_group": "Fm-3m", "property": "phonon spectrum", "method": {"name": "harmonic phonons by finite displacements in r²SCAN", "program": "Our DFT code for the forces and phonopy 4.13 for the interpolation, with our own scripts for the force constants and sums", "known_error": "In our tests of r²SCAN, 11 of 136 crystals with a measured structure had an imaginary mode, and in 7 crystals whose lowest mode was at 20i to 73i cm⁻¹, VASP's lay within 9 cm⁻¹ of it."}, "notes": ["The force constants are from frozen waves at 6 distinct wavevectors, on a superlattice that is at least 15 Å across.", "The LO–TO splitting is from Born charges and ε∞ found by perturbation theory in our DFT code with r²SCAN.", "The zone's boundary is listed only where a wave doubles the cell.", "The dispersion's lines are in the reciprocal axes of the conventional cell, and run from Γ up to the wave that doubles the primitive cell. A point with * is interpolated, which is least sure for the lowest branches, and can make a real mode imaginary. At ζ = 0 the longitudinal modes have their shift for that direction.", "A negative frequency is an imaginary one.", "The remaining notes are on the crystal's structure and ground state.", "A real form can lie above another if it is made at high pressure or temperature. DFT can also misrank two forms, as r²SCAN puts rutile above anatase, and hcp Co above bcc.", "The gap in r²SCAN is typically 20 to 30% too narrow, by our tests."], "caution": "Some of these results are doubtful; see the notes after them.", "structure": {"cell": {"a": 7.927}, "sites": [["Sr", "8c", 0.25, 0.25, 0.25], ["Zn", "4a", 0, 0, 0], ["Mo", "4b", 0.5, 0.5, 0.5], ["O", "24e", 0.2594, 0, 0]], "relaxed_in": "r²SCAN", "starting_structure": "a calculated one from the Materials Project"}, "values": {"has_imaginary_modes": true, "most_imaginary_frequency_cm-1": -132, "most_imaginary_at": "Γ", "highest_frequency_cm-1": 841, "optical_frequencies_at_gamma_cm-1": [-132, -132, -132, 101, 101, 101, 117, 117, 117, 183, 183, 183, 184, 184, 184, 318, 318, 318, 431, 431, 431, 552, 552, 627, 627, 627, 841], "frequencies_at_zone_boundary_cm-1": {"X": [-113, 77, 77, 86, 87, 87, 113, 113, 136, 160, 184, 184, 206, 206, 217, 217, 218, 233, 373, 373, 374, 374, 425, 454, 560, 621, 621, 640, 746, 810], "L": [75, 75, 79, 81, 95, 95, 102, 102, 102, 102, 115, 116, 199, 199, 206, 218, 251, 251, 345, 345, 398, 398, 434, 447, 529, 529, 631, 631, 804, 820]}, "dispersion_cm-1": {"(ζ, 0, 0)": {"ζ = 0": [-132, -132, -132, 0, 0, 0, 101, 101, 117, 117, 117, 141, 183, 183, 184, 184, 184, 264, 318, 318, 427, 431, 431, 431, 552, 552, 627, 627, 773, 841], "ζ = 1/2": [-123, 55, 55, 70, 70, 100, 100, 103, 113, 113, 116, 179, 185, 185, 211, 212, 217, 217, 338, 338, 412, 412, 423, 442, 556, 591, 624, 624, 762, 830], "ζ = 1": [-113, 77, 77, 86, 87, 87, 113, 113, 136, 160, 184, 184, 206, 206, 217, 217, 218, 233, 373, 373, 374, 374, 425, 454, 560, 621, 621, 640, 746, 810]}, "(ζ, ζ, 0)": {"ζ = 0": [-132, -132, -132, 0, 0, 0, 101, 101, 117, 117, 117, 141, 183, 183, 184, 184, 184, 264, 318, 318, 427, 431, 431, 431, 552, 552, 627, 627, 773, 841], "ζ = 1/2": [43, 69, 71, 88, 91, 94, 101, 102, 103, 119, 128, 175, 176, 201, 207, 219, 233, 270, 332, 347, 395, 406, 437, 438, 529, 579, 626, 631, 784, 821], "ζ = 1": [-113, 77, 77, 86, 87, 87, 113, 113, 136, 160, 184, 184, 206, 206, 217, 217, 218, 233, 373, 373, 374, 374, 425, 454, 560, 621, 621, 640, 746, 810]}, "(ζ, ζ, ζ)": {"ζ = 0": [-132, -132, -132, 0, 0, 0, 101, 101, 117, 117, 117, 141, 183, 183, 184, 184, 184, 264, 318, 318, 427, 431, 431, 431, 552, 552, 627, 627, 773, 841], "ζ = 1/4*": [-96, -74, -74, 54, 54, 97, 107, 108, 108, 114, 114, 143, 166, 190, 190, 227, 227, 254, 321, 321, 419, 419, 429, 440, 551, 551, 623, 623, 786, 834], "ζ = 1/2": [75, 75, 79, 81, 95, 95, 102, 102, 102, 102, 115, 116, 199, 199, 206, 218, 251, 251, 345, 345, 398, 398, 434, 447, 529, 529, 631, 631, 804, 820]}}, "density_of_states": {"bin_width_cm-1": 50, "percent_of_modes": [1, 17, 15, 12, 10, 3, 4, 7, 9, 0, 3, 3, 7, 0, 0, 3, 3], "percent_imaginary": 3.2}, "mean_frequency_cm-1": null, "zero_point_energy_meV_per_atom": null, "vibrational_entropy_J_per_K_mol_atoms": null, "isochoric_heat_capacity_J_per_K_mol_atoms": null}, "ground_state": {"method": "r²SCAN", "program": "our DFT code", "energy_above_hull_meV_per_atom": 13, "magnetic_order": "none"}, "notes_on_the_results": {"notes": ["There are imaginary modes at 3 of the 6 wavevectors that were calculated. The lowest calculated mode is 132i cm⁻¹ at Γ. It has 100% of its kinetic energy on O. O moves furthest. So the crystal would distort at 0 K, unless zero-point motion prevents it. Heat can make such a structure stable, which harmonic phonons can't show.", "The optical frequencies at Γ are without the shift of the longitudinal modes, which takes none above the highest.", "The sums over the modes don't count as values, since they need every mode to be real. With every imaginary mode, which is 3.2% of all, taken as a real one of the same size, the sums over the zone give a mean frequency of 296 cm⁻¹, a zero-point energy of 55.0 meV per atom, and at 298 K an entropy of 26.1 and a heat capacity of 20.3 J/(K·mol of atoms). The lowest gap in the spectrum runs from 275 to 314 cm⁻¹.", "The remaining notes are on the crystal's structure and ground state.", "Another structure of this formula, a measured one (COD 1563082) in space group I4/m, lies 11 meV per atom below the crystal."]}, "run_times": {"this_property": ["Our DFT code, r²SCAN single point, 5 runs (10 atoms, 256 k-points): 11 to 38 s each on 4 vCPUs (AMD EPYC), summing to 2.7 min.", "Our DFT code, r²SCAN single point, 20 runs: from 16 s (20 atoms, 128 k-points) to 56 s (40 atoms, 64 k-points) on 16 vCPUs, summing to 11 min.", "Our DFT code, r²SCAN DFPT permittivity and Born charges with their ground state (10 atoms, 5×5×5 k-mesh, further k-points of its own for the field's response): 17 s on 4 vCPUs (AMD EPYC).", "phonopy, phonon spectrum and thermal properties from given force constants (10 atoms): 2 s on 4 vCPUs (Intel Xeon).", "phonopy, phonon density of states from given force constants (10 atoms): 2 s on 4 vCPUs (Intel Xeon).", "phonopy, phonon dispersion from given force constants (10 atoms): 2 s on 4 vCPUs (Intel Xeon).", "Together these used 3.1 vCPU-hours."]}}